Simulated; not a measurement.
{"pair": "N–Ta", "atomic_numbers": [7, 73], "series": ["Short-range repulsion between N and another atom", "Short-range repulsion between Ta and another atom"], "about": "The energy of two neutral atoms as they're pushed together, over that of the separate atoms in the same method. It sets how an ion scatters and slows in plasma etching, sputtering and implantation. Each value is that of the lowest electronic state found with the nuclei at rest. A real collision can be too fast to stay in that state, and can eject electrons, and in a solid the neighbours change the last few eV.", "method": "All-electron calculations in PySCF, spin-unrestricted, with scalar relativity (spin-free X2C), Gaussian nuclei, density fitting and no spin–orbit coupling. The basis is Dyall's uncontracted all-electron triple-zeta one, to which we added even-tempered diffuse functions, and d and f functions in its gaps. It has no counterpoise correction. Of the functionals, r²SCAN is the main one, and only ωB97M-V has a term for dispersion.", "search": "At each distance r²SCAN searched the spins and the numbers of filled σ, π, δ and φ orbitals, in the like double-zeta basis, with real orbitals and the symmetry C2v. It moved one electron at a time, tried the neighbouring distances' configurations and orbitals, and tried opposite spins on the two atoms. The other methods ranked up to twelve of its configurations within 2 eV of its lowest, in that basis. Its own lowest few and each of theirs were then run in the triple-zeta basis, where each method gives its lowest. They all start from r²SCAN's orbitals, so they can miss a state that it puts higher or lacks, as where Hartree–Fock would part the two spins further, or slide into another of the same symmetry. No solution's stability was tested, so one may be a saddle point, and too high. For each free atom, up to eight within 2 eV were run in every method. A d-block atom was also run from every high-spin filling of its s and d orbitals, and of their hybrids. Under about 100 eV, Hartree–Fock then made a like search of its own for the pair, and gives the lower of its two results. MP2 and CCSD(T) weren't run on that search's states.", "correlated_methods": "CCSD(T) is unrestricted MP2 in the triple-zeta basis, plus the difference between CCSD(T) and MP2 in the double-zeta one, without its highest empty orbitals. For the pair it's the lowest over the configurations that are lowest in r²SCAN, ωB97M-V or MP2. A run with an amplitude over 0.6 has broken down, and isn't counted, for the pair or for an atom. CCSD(T) also needs the same Hartree–Fock determinant in both bases. So under 100 eV it isn't given where a jump in the difference between their MP2 correlation energies suggests otherwise, as at about 0.2% of points. MP2 and CCSD(T) correlate the outer 32 of the 80 electrons, and are given only at distances where a gap still lies between those and the rest. In MP2 tests of four heavy pairs that freeze shallow shells, that raised the repulsion by up to 4% at 20 to 110 eV, and by up to 16% at a few eV.", "formulas": "ZBL, Kr–C and Molière aren't calculations of this pair. They're the general screened Coulomb formulas that simulators of sputtering and implantation use, with the last two on Firsov's screening length, as in SDTrimSP's manual (Mutzke et al., report IPP 2019-02).", "numerical_checks": "A sample of 89 pairs was searched again, about twice as widely. Atoms with open d shells are the hardest to search, and there is one such atom in 39 of those pairs, and two in 14. Of the sample's 1845 distances, the second search was over 0.05 eV lower at 5 (at worst by 0.08 eV, for Mg–La at 2.2 Å, or 4% of its energy of 2.11 eV), and the first at 4 (at worst by 0.12 eV, for Br–Zr at 2 Å, or 7.1% of its energy of -1.67 eV). At 24 test geometries of 12 pairs, a much finer grid, exact integrals on the same density, and dropping fewer nearly dependent functions each moved r²SCAN's repulsion by at most 0.004 eV, and at most 0.7%.", "lab_check": "This sort of pair hasn't been checked against measurements, which we have only for pairs of noble gases. Pairs of noble gases missed our check against 26 curves of 14 pairs, which were fitted to the scattering of fast beams between 1954 and 1974, and mostly come from one review (Leonas, Sov. Phys. Usp. 15, 266 (1973)). At the middles of those curves, from 0.4 to 78 eV, r²SCAN's closest approach is off by a mean 5.4% (the mark was 5%, the signed mean is +3.7% and the worst 13%), CCSD(T)'s by 5.4% and the ZBL formula's by 9.7%. In its changes between pairs, of a mean 0.61 Å, r²SCAN is off by 21% (the mark was a third), with the right sign in 219 of the 222 over 0.1 Å.", "doubts": ["All the methods lack spin–orbit coupling, which is strong in Ta. In rough tests of six pairs with W, Pt, Pb or Bi (smeared r²SCAN without spin, in the double-zeta basis), it raised the repulsion by 8 to 48% at 2 to 5 eV, and moved it by up to 5% near 35 eV, and by at most 0.6% over 200 eV. So the last few eV are probably too low, and the free atom's spin needn't be the real one's.", "Some of these results are doubtful; see the notes after them."], "free_atoms_in_r²SCAN": {"N": {"spin": 3, "highest_filled_level_eV": -8.89}, "Ta": {"spin": 3, "highest_filled_level_eV": -4.72}}, "energies_eV": [{"distance_Å": 0.2, "r²SCAN": 8083.3, "LDA": 8076.9, "PBE0": 8081.7, "ωB97M-V": 8083.2, "Hartree–Fock": 8079.7, "MP2": 8078.8, "CCSD(T)": 8079.3, "ZBL": 9103.2, "Kr–C": 8559.5, "Molière": 8345.1}, {"distance_Å": 0.25, "r²SCAN": 4925.0, "LDA": 4918.8, "PBE0": 4924.2, "ωB97M-V": 4926.0, "Hartree–Fock": 4923.8, "MP2": 4922.2, "CCSD(T)": 4922.9, "ZBL": 5611.9, "Kr–C": 5282.5, "Molière": 5282.3}, {"distance_Å": 0.3, "r²SCAN": 3202.8, "LDA": 3196.7, "PBE0": 3202.7, "ωB97M-V": 3204.7, "Hartree–Fock": 3205.2, "MP2": 3201.8, "CCSD(T)": 3203.1, "ZBL": 3661.9, "Kr–C": 3451.1, "Molière": 3572.3}, {"distance_Å": 0.35, "r²SCAN": 2150.3, "LDA": 2144.6, "PBE0": 2150.4, "ωB97M-V": 2152.1, "Hartree–Fock": 2154.3, "MP2": 2148.4, "CCSD(T)": 2150.5, "ZBL": 2492.4, "Kr–C": 2347.7, "Molière": 2528.3}, {"distance_Å": 0.4, "r²SCAN": 1480.8, "LDA": 1475.6, "PBE0": 1480.9, "ωB97M-V": 1482.1, "Hartree–Fock": 1484.9, "MP2": 1477.8, "CCSD(T)": 1480.1, "ZBL": 1753.2, "Kr–C": 1647.3, "Molière": 1847.8}, {"distance_Å": 0.45, "r²SCAN": 1048.5, "LDA": 1043.6, "PBE0": 1048.5, "ωB97M-V": 1049.5, "Hartree–Fock": 1052.1, "MP2": 1045.3, "CCSD(T)": 1047.6, "ZBL": 1266.5, "Kr–C": 1184.8, "Molière": 1382.0}, {"distance_Å": 0.5, "r²SCAN": 760.7, "LDA": 756.5, "PBE0": 761.0, "ωB97M-V": 762.1, "Hartree–Fock": 764.5, "MP2": 758.2, "CCSD(T)": 760.4, "ZBL": 935.0, "Kr–C": 869.9, "Molière": 1051.5}, {"distance_Å": 0.6, "r²SCAN": 418.6, "LDA": 414.9, "PBE0": 418.7, "ωB97M-V": 419.9, "Hartree–Fock": 422.9, "MP2": 416.9, "CCSD(T)": 418.7, "ZBL": 536.6, "Kr–C": 492.7, "Molière": 631.1}, {"distance_Å": 0.7, "r²SCAN": 234.9, "LDA": 231.6, "PBE0": 234.9, "ωB97M-V": 235.6, "Hartree–Fock": 238.7, "MP2": 233.6, "CCSD(T)": 234.8, "ZBL": 324.4, "Kr–C": 293.9, "Molière": 391.5}, {"distance_Å": 0.8, "r²SCAN": 132.0, "LDA": 129.2, "PBE0": 132.1, "ωB97M-V": 132.7, "Hartree–Fock": 135.3, "MP2": 130.9, "CCSD(T)": 132.4, "ZBL": 203.8, "Kr–C": 182.3, "Molière": 248.3}, {"distance_Å": 0.9, "r²SCAN": 73.89, "LDA": 71.44, "PBE0": 73.89, "ωB97M-V": 74.42, "Hartree–Fock": 77.41, "MP2": 72.83, "CCSD(T)": 74.11, "ZBL": 132.0, "Kr–C": 116.5, "Molière": 160.2}, {"distance_Å": 1.0, "r²SCAN": 40.21, "LDA": 38.04, "PBE0": 40.15, "ωB97M-V": 40.56, "Hartree–Fock": 43.79, "MP2": 39.33, "CCSD(T)": 40.52, "ZBL": 87.52, "Kr–C": 76.08, "Molière": 104.6}, {"distance_Å": 1.1, "r²SCAN": 20.36, "LDA": 18.42, "PBE0": 20.34, "ωB97M-V": 20.75, "Hartree–Fock": 24.04, "MP2": 19.74, "CCSD(T)": 20.85, "ZBL": 59.25, "Kr–C": 50.57, "Molière": 69.04}, {"distance_Å": 1.2, "r²SCAN": 8.443, "LDA": 6.504, "PBE0": 8.48, "ωB97M-V": 8.78, "Hartree–Fock": 12.33, "MP2": 7.917, "CCSD(T)": 8.896, "ZBL": 40.84, "Kr–C": 34.06, "Molière": 45.94}, {"distance_Å": 1.3, "r²SCAN": 1.201, "LDA": -0.827, "PBE0": 1.203, "ωB97M-V": 1.422, "Hartree–Fock": 5.38, "MP2": 0.517, "CCSD(T)": 1.472, "ZBL": 28.61, "Kr–C": 23.18, "Molière": 30.78}, {"distance_Å": 1.4, "r²SCAN": -3.101, "LDA": -5.129, "PBE0": -3.077, "ωB97M-V": -2.871, "Hartree–Fock": 1.377, "MP2": -3.895, "CCSD(T)": -2.909, "ZBL": 20.34, "Kr–C": 15.91, "Molière": 20.75}, {"distance_Å": 1.5, "r²SCAN": -5.416, "LDA": -7.427, "PBE0": -5.355, "ωB97M-V": -5.14, "Hartree–Fock": -0.726, "MP2": -6.325, "CCSD(T)": -5.287, "ZBL": 14.65, "Kr–C": 11.0, "Molière": 14.06}], "closest_approach": {"about": "The turning point of a head-on collision with that energy in the centre-of-mass frame, by interpolating each method's energies.", "values": [{"energy_eV": 1, "distance_Å": {"r²SCAN": 1.304, "LDA": 1.27, "PBE0": 1.304, "ωB97M-V": 1.308, "Hartree–Fock": 1.413, "MP2": 1.292, "CCSD(T)": 1.309, "ZBL": 2.478, "Kr–C": 2.179, "Molière": 2.205}, "formulas'_errors_in_%_of_r²SCAN's_distance": {"ZBL": 90.1, "Kr–C": 67.2, "Molière": 69.1}, "of_the_methods_but_Hartree–Fock": {"spread_in_%_of_r²SCAN's_distance": 3.0, "against_ZBL": "all stop the atoms closer together"}}, {"energy_eV": 3, "distance_Å": {"r²SCAN": 1.27, "LDA": 1.242, "PBE0": 1.27, "ωB97M-V": 1.274, "Hartree–Fock": 1.353, "MP2": 1.261, "CCSD(T)": 1.275, "ZBL": 2.044, "Kr–C": 1.863, "Molière": 1.907}, "formulas'_errors_in_%_of_r²SCAN's_distance": {"ZBL": 60.9, "Kr–C": 46.7, "Molière": 50.2}, "of_the_methods_but_Hartree–Fock": {"spread_in_%_of_r²SCAN's_distance": 2.6, "against_ZBL": "all stop the atoms closer together"}}, {"energy_eV": 10, "distance_Å": {"r²SCAN": 1.184, "LDA": 1.165, "PBE0": 1.184, "ωB97M-V": 1.187, "Hartree–Fock": 1.228, "MP2": 1.179, "CCSD(T)": 1.188, "ZBL": 1.622, "Kr–C": 1.526, "Molière": 1.588}, "formulas'_errors_in_%_of_r²SCAN's_distance": {"ZBL": 37.0, "Kr–C": 28.9, "Molière": 34.2}, "of_the_methods_but_Hartree–Fock": {"spread_in_%_of_r²SCAN's_distance": 2.0, "against_ZBL": "all stop the atoms closer together"}}, {"energy_eV": 30, "distance_Å": {"r²SCAN": 1.045, "LDA": 1.035, "PBE0": 1.045, "ωB97M-V": 1.047, "Hartree–Fock": 1.064, "MP2": 1.041, "CCSD(T)": 1.047, "ZBL": 1.286, "Kr–C": 1.233, "Molière": 1.306}, "formulas'_errors_in_%_of_r²SCAN's_distance": {"ZBL": 23.1, "Kr–C": 18.0, "Molière": 25.0}, "of_the_methods_but_Hartree–Fock": {"spread_in_%_of_r²SCAN's_distance": 1.2, "against_ZBL": "all stop the atoms closer together"}}, {"energy_eV": 100, "distance_Å": {"r²SCAN": 0.848, "LDA": 0.844, "PBE0": 0.848, "ωB97M-V": 0.849, "Hartree–Fock": 0.854, "MP2": 0.846, "CCSD(T)": 0.849, "ZBL": 0.967, "Kr–C": 0.935, "Molière": 1.011}, "formulas'_errors_in_%_of_r²SCAN's_distance": {"ZBL": 14.0, "Kr–C": 10.3, "Molière": 19.2}, "of_the_methods_but_Hartree–Fock": {"spread_in_%_of_r²SCAN's_distance": 0.7, "against_ZBL": "all stop the atoms closer together"}}, {"energy_eV": 300, "distance_Å": {"r²SCAN": 0.657, "LDA": 0.655, "PBE0": 0.657, "ωB97M-V": 0.658, "Hartree–Fock": 0.66, "MP2": 0.657, "CCSD(T)": 0.657, "ZBL": 0.716, "Kr–C": 0.696, "Molière": 0.758}, "formulas'_errors_in_%_of_r²SCAN's_distance": {"ZBL": 9.0, "Kr–C": 5.9, "Molière": 15.3}, "of_the_methods_but_Hartree–Fock": {"spread_in_%_of_r²SCAN's_distance": 0.4, "against_ZBL": "all stop the atoms closer together"}}, {"energy_eV": 1000, "distance_Å": {"r²SCAN": 0.4572, "LDA": 0.4564, "PBE0": 0.4572, "ωB97M-V": 0.4573, "Hartree–Fock": 0.4577, "MP2": 0.4567, "CCSD(T)": 0.4571, "ZBL": 0.4887, "Kr–C": 0.4771, "Molière": 0.509}, "formulas'_errors_in_%_of_r²SCAN's_distance": {"ZBL": 6.9, "Kr–C": 4.3, "Molière": 11.4}, "of_the_methods_but_Hartree–Fock": {"spread_in_%_of_r²SCAN's_distance": 0.2, "against_ZBL": "all stop the atoms closer together"}}, {"energy_eV": 3000, "distance_Å": {"r²SCAN": 0.308, "LDA": 0.3077, "PBE0": 0.308, "ωB97M-V": 0.3081, "Hartree–Fock": 0.3081, "MP2": 0.3079, "CCSD(T)": 0.308, "ZBL": 0.3253, "Kr–C": 0.3177, "Molière": 0.3246}, "formulas'_errors_in_%_of_r²SCAN's_distance": {"ZBL": 5.6, "Kr–C": 3.1, "Molière": 5.4}, "of_the_methods_but_Hartree–Fock": {"spread_in_%_of_r²SCAN's_distance": 0.1, "against_ZBL": "all stop the atoms closer together"}}]}, "momentum_transfer_cross_section": {"about": "The classical scattering integral of 1 − cos θ over the impact area, at that energy in the centre-of-mass frame, by our own quadrature. A calculated curve counts only where it's positive, so the pair's attraction is left out. The nuclear stopping is the energy that the moving atom loses to one at rest, integrated over the impact area, and so is that area times half its loss in a head-on collision. It's for the elements' mean masses, and leaves out electronic stopping.", "values": [{"energy_eV": 100, "area_Å²": {"r²SCAN": 2.63, "LDA": 2.59, "PBE0": 2.63, "ωB97M-V": 2.63, "Hartree–Fock": 2.67, "MP2": 2.61, "CCSD(T)": 2.63, "ZBL": 3.51, "Kr–C": 3.28, "Molière": 3.78}, "formulas'_errors_in_%_of_r²SCAN's_area": {"ZBL": 33.7, "Kr–C": 24.8, "Molière": 43.9}, "nuclear_stopping": {"N on Ta": {"energy_in_the_laboratory_eV": 108, "eV_Å²": {"r²SCAN": 37.7, "ZBL": 50.4}}, "Ta on N": {"energy_in_the_laboratory_eV": 1392, "eV_Å²": {"r²SCAN": 487.0, "ZBL": 651.0}}}}, {"energy_eV": 300, "area_Å²": {"r²SCAN": 1.65, "LDA": 1.63, "PBE0": 1.65, "ωB97M-V": 1.65, "Hartree–Fock": 1.66, "MP2": 1.64, "CCSD(T)": 1.65, "ZBL": 1.99, "Kr–C": 1.88, "Molière": 2.22}, "formulas'_errors_in_%_of_r²SCAN's_area": {"ZBL": 21.1, "Kr–C": 14.1, "Molière": 35.1}, "nuclear_stopping": {"N on Ta": {"energy_in_the_laboratory_eV": 323, "eV_Å²": {"r²SCAN": 70.9, "ZBL": 85.9}}, "Ta on N": {"energy_in_the_laboratory_eV": 4176, "eV_Å²": {"r²SCAN": 916.0, "ZBL": 1110.0}}}}, {"energy_eV": 1000, "area_Å²": {"r²SCAN": 0.848, "LDA": 0.845, "PBE0": 0.849, "ωB97M-V": 0.849, "Hartree–Fock": 0.851, "MP2": 0.847, "CCSD(T)": 0.848, "ZBL": 0.972, "Kr–C": 0.924, "Molière": 1.08}, "formulas'_errors_in_%_of_r²SCAN's_area": {"ZBL": 14.6, "Kr–C": 8.9, "Molière": 27.4}, "nuclear_stopping": {"N on Ta": {"energy_in_the_laboratory_eV": 1077, "eV_Å²": {"r²SCAN": 122.0, "ZBL": 140.0}}, "Ta on N": {"energy_in_the_laboratory_eV": 13918, "eV_Å²": {"r²SCAN": 1570.0, "ZBL": 1800.0}}}}, {"energy_eV": 3000, "area_Å²": {"r²SCAN": 0.406, "LDA": 0.405, "PBE0": 0.406, "ωB97M-V": 0.406, "Hartree–Fock": 0.406, "MP2": 0.405, "CCSD(T)": 0.405, "ZBL": 0.455, "Kr–C": 0.434, "Molière": 0.476}, "formulas'_errors_in_%_of_r²SCAN's_area": {"ZBL": 12.1, "Kr–C": 7.1, "Molière": 17.3}, "nuclear_stopping": {"N on Ta": {"energy_in_the_laboratory_eV": 3232, "eV_Å²": {"r²SCAN": 175.0, "ZBL": 196.0}}, "Ta on N": {"energy_in_the_laboratory_eV": 41755, "eV_Å²": {"r²SCAN": 2260.0, "ZBL": 2530.0}}}}]}, "electronic_states": {"about": "In r²SCAN. The screening is the energy as a share of the bare nuclei's repulsion. The spin is the excess of electrons with one spin over those with the other, or 2S. Where S² is well over S(S + 1), the determinant mixes several spin states, and its spin needn't be the true ground state's. Other methods' spins are given where their lowest configuration's differs. A dipole is positive if the second atom's end is. The next configuration's energy is over the lowest's, and is given only where one that was run lies within 1 eV. It has to differ in its numbers of σ, π, δ or φ electrons, or of doubly filled orbitals.", "values": [{"distance_Å": 0.2, "screening": 0.22, "electrons": "28 σ, 32 π, 16 δ, 4 φ", "spin": 0, "S²": 0.0, "highest_filled_level_eV": -6.2, "dipole_D": 1.27, "starts_tried": 4}, {"distance_Å": 0.25, "screening": 0.167, "electrons": "28 σ, 32 π, 16 δ, 4 φ", "spin": 0, "S²": 0.0, "highest_filled_level_eV": -6.41, "dipole_D": 1.42, "starts_tried": 5}, {"distance_Å": 0.3, "screening": 0.131, "electrons": "28 σ, 32 π, 16 δ, 4 φ", "spin": 0, "S²": 0.0, "highest_filled_level_eV": -5.38, "dipole_D": 1.32, "starts_tried": 6}, {"distance_Å": 0.35, "screening": 0.102, "electrons": "28 σ, 32 π, 16 δ, 4 φ", "spin": 0, "S²": 0.0, "highest_filled_level_eV": -4.02, "dipole_D": 0.63, "starts_tried": 13}, {"distance_Å": 0.4, "screening": 0.0805, "electrons": "28 σ, 32 π, 16 δ, 4 φ", "spin": 0, "S²": 0.0, "highest_filled_level_eV": -3.09, "dipole_D": -0.1, "starts_tried": 13}, {"distance_Å": 0.45, "screening": 0.0641, "electrons": "28 σ, 32 π, 16 δ, 4 φ", "spin": 0, "S²": 0.0, "highest_filled_level_eV": -2.6, "dipole_D": -0.32, "spin_in_other_methods": {"Hartree–Fock": 2}, "next_configuration_eV": 0.13, "starts_tried": 16}, {"distance_Å": 0.5, "screening": 0.0517, "electrons": "29 σ, 32 π, 15 δ, 4 φ", "spin": 2, "S²": 2.0, "highest_filled_level_eV": -3.81, "dipole_D": -1.12, "spin_in_other_methods": {"LDA": 0, "ωB97M-V": 0, "MP2": 0}, "next_configuration_eV": 0.47, "starts_tried": 16}, {"distance_Å": 0.6, "screening": 0.0341, "electrons": "29 σ, 32 π, 15 δ, 4 φ", "spin": 2, "S²": 2.0, "highest_filled_level_eV": -3.27, "dipole_D": -0.59, "next_configuration_eV": 0.83, "starts_tried": 17}, {"distance_Å": 0.7, "screening": 0.0223, "electrons": "30 σ, 32 π, 14 δ, 4 φ", "spin": 2, "S²": 2.23, "highest_filled_level_eV": -3.46, "dipole_D": -1.32, "next_configuration_eV": 0.07, "starts_tried": 20}, {"distance_Å": 0.8, "screening": 0.0143, "electrons": "30 σ, 32 π, 14 δ, 4 φ", "spin": 4, "S²": 6.0, "highest_filled_level_eV": -3.11, "dipole_D": -3.68, "spin_in_other_methods": {"LDA": 2, "PBE0": 2, "ωB97M-V": 2}, "next_configuration_eV": 0.01, "starts_tried": 22}, {"distance_Å": 0.9, "screening": 0.00904, "electrons": "30 σ, 32 π, 14 δ, 4 φ", "spin": 2, "S²": 2.45, "highest_filled_level_eV": -2.87, "dipole_D": 0.05, "spin_in_other_methods": {"Hartree–Fock": 4}, "next_configuration_eV": 0.15, "starts_tried": 19}, {"distance_Å": 1.0, "screening": 0.00546, "electrons": "31 σ, 32 π, 13 δ, 4 φ", "spin": 2, "S²": 2.0, "highest_filled_level_eV": -3.7, "dipole_D": -1.92, "next_configuration_eV": 0.56, "starts_tried": 17}, {"distance_Å": 1.1, "screening": 0.00304, "electrons": "31 σ, 32 π, 13 δ, 4 φ", "spin": 2, "S²": 2.01, "highest_filled_level_eV": -3.97, "dipole_D": -0.8, "starts_tried": 18}, {"distance_Å": 1.2, "screening": 0.00138, "electrons": "31 σ, 32 π, 13 δ, 4 φ", "spin": 2, "S²": 2.01, "highest_filled_level_eV": -3.95, "dipole_D": 0.45, "spin_in_other_methods": {"LDA": 0, "ωB97M-V": 0, "MP2": 0, "CCSD(T)": 0}, "next_configuration_eV": 0.09, "starts_tried": 38}, {"distance_Å": 1.3, "screening": 0.000212, "electrons": "32 σ, 32 π, 12 δ, 4 φ", "spin": 0, "S²": 0.8, "highest_filled_level_eV": -4.78, "dipole_D": 1.07, "spin_in_other_methods": {"Hartree–Fock": 2}, "next_configuration_eV": 0.04, "starts_tried": 37}, {"distance_Å": 1.4, "screening": -0.00059, "electrons": "32 σ, 32 π, 12 δ, 4 φ", "spin": 0, "S²": 0.77, "highest_filled_level_eV": -5.1, "dipole_D": 2.06, "spin_in_other_methods": {"Hartree–Fock": 2}, "next_configuration_eV": 0.11, "starts_tried": 35}, {"distance_Å": 1.5, "screening": -0.0011, "electrons": "32 σ, 32 π, 12 δ, 4 φ", "spin": 0, "S²": 0.76, "highest_filled_level_eV": -5.38, "dipole_D": 2.91, "spin_in_other_methods": {"Hartree–Fock": 2}, "next_configuration_eV": 0.14, "starts_tried": 34}]}, "convergence_with_the_basis": [{"distance_Å": 0.3, "r²SCAN_eV": {"double_zeta": 3228.4, "triple_zeta": 3202.8, "quadruple_zeta": 3200.2}, "triple_over_quadruple_in_%": 0.1}, {"distance_Å": 0.7, "r²SCAN_eV": {"double_zeta": 240.3, "triple_zeta": 234.9, "quadruple_zeta": 234.2}, "triple_over_quadruple_in_%": 0.3}, {"distance_Å": 1.0, "r²SCAN_eV": {"double_zeta": 41.5, "triple_zeta": 40.21, "quadruple_zeta": 39.93}, "triple_over_quadruple_in_%": 0.7}, {"distance_Å": 1.3, "r²SCAN_eV": {"double_zeta": 1.463, "triple_zeta": 1.201, "quadruple_zeta": 1.147}, "triple_over_quadruple_in_%": 4.7}], "against_VASP": {"about": "How close VASP's PAW files can come. These are other runs than those above: r²SCAN without spin and with Fermi smearing of 0.3 eV, for the pair and its atoms, so that both codes treat spin and occupations alike. The values are free energies. VASP had its PBE-made files, a cubic box of 11 Å and the stated cutoff. Its error is against PySCF with all electrons, and includes those of its frozen cores, its overlapping spheres, its cutoff and its box, and that of PySCF's basis. The box's reached 3.5% in tests with Cs, at 3 eV. VASP's error is given as a percentage only where the all-electron repulsion is over 3 eV. A null is a run that didn't converge or finish, as VASP's may not where its spheres overlap far.", "values": [{"distance_Å": 0.8, "all_electrons_eV": 128.3, "VASP_eV": {"N and Ta at 400 eV": 78.6, "N and Ta_pv at 400 eV": 136.2, "N_h_GW and Ta_sv_GW at 900 eV": 127.2}, "error_in_%": {"N and Ta at 400 eV": -38.7, "N and Ta_pv at 400 eV": 6.2, "N_h_GW and Ta_sv_GW at 900 eV": -0.8}}, {"distance_Å": 0.9, "all_electrons_eV": 69.89, "VASP_eV": {"N and Ta at 400 eV": 48.43, "N and Ta_pv at 400 eV": 82.06, "N_h_GW and Ta_sv_GW at 900 eV": 71.96}, "error_in_%": {"N and Ta at 400 eV": -30.7, "N and Ta_pv at 400 eV": 17.4, "N_h_GW and Ta_sv_GW at 900 eV": 3.0}}, {"distance_Å": 1.0, "all_electrons_eV": 36.32, "VASP_eV": {"N and Ta at 400 eV": 27.89, "N and Ta_pv at 400 eV": 46.65, "N_h_GW and Ta_sv_GW at 900 eV": 38.4}, "error_in_%": {"N and Ta at 400 eV": -23.2, "N and Ta_pv at 400 eV": 28.5, "N_h_GW and Ta_sv_GW at 900 eV": 5.7}}, {"distance_Å": 1.1, "all_electrons_eV": 16.53, "VASP_eV": {"N and Ta at 400 eV": 13.76, "N and Ta_pv at 400 eV": 23.6, "N_h_GW and Ta_sv_GW at 900 eV": 17.87}, "error_in_%": {"N and Ta at 400 eV": -16.7, "N and Ta_pv at 400 eV": 42.8, "N_h_GW and Ta_sv_GW at 900 eV": 8.1}}, {"distance_Å": 1.2, "all_electrons_eV": 4.549, "VASP_eV": {"N and Ta at 400 eV": 3.993, "N and Ta_pv at 400 eV": 8.707, "N_h_GW and Ta_sv_GW at 900 eV": 5.254}, "error_in_%": {"N and Ta at 400 eV": -12.2, "N and Ta_pv at 400 eV": 91.4, "N_h_GW and Ta_sv_GW at 900 eV": 15.5}}, {"distance_Å": 1.3, "all_electrons_eV": -2.726, "VASP_eV": {"N and Ta at 400 eV": -2.618, "N and Ta_pv at 400 eV": -0.622, "N_h_GW and Ta_sv_GW at 900 eV": -2.373}}, {"distance_Å": 1.4, "all_electrons_eV": -6.989, "VASP_eV": {"N and Ta at 400 eV": -6.79, "N and Ta_pv at 400 eV": -6.058, "N_h_GW and Ta_sv_GW at 900 eV": -6.798}}, {"distance_Å": 1.5, "all_electrons_eV": -9.267, "VASP_eV": {"N and Ta at 400 eV": -9.099, "N and Ta_pv at 400 eV": -8.876, "N_h_GW and Ta_sv_GW at 900 eV": -9.152}}, {"distance_Å": 1.6, "all_electrons_eV": -10.23, "VASP_eV": {"N and Ta at 400 eV": -10.09, "N and Ta_pv at 400 eV": -10.05, "N_h_GW and Ta_sv_GW at 900 eV": -10.16}}, {"distance_Å": 1.8, "all_electrons_eV": -9.959, "VASP_eV": {"N and Ta at 400 eV": -9.845, "N and Ta_pv at 400 eV": -9.877, "N_h_GW and Ta_sv_GW at 900 eV": -9.912}}, {"distance_Å": 2.0, "all_electrons_eV": -8.438, "VASP_eV": {"N and Ta at 400 eV": -8.34, "N and Ta_pv at 400 eV": -8.387, "N_h_GW and Ta_sv_GW at 900 eV": -8.401}}]}, "notes_on_the_results": {"doubts": ["At 0.7 Å a coupled-cluster amplitude is over 0.25, so one determinant describes the pair poorly, and MP2 and CCSD(T) are less sure there."]}, "run_times": ["a free atom's levels in PySCF, in r²SCAN and then Hartree–Fock, to choose its frozen core, 2 runs (1 atoms): 2 to 37 s each on 16 vCPUs (AMD EPYC).", "all-electron runs of a free atom in PySCF: a search of its configurations in r²SCAN, and then LDA, PBE0, ωB97M-V, Hartree–Fock, MP2 and CCSD(T), 2 runs (1 atoms): 7 to 904 s each on 16 vCPUs (AMD EPYC).", "all-electron runs of the pair at each distance in PySCF: a search of its configurations in r²SCAN, and then LDA, PBE0, ωB97M-V, Hartree–Fock, MP2 and CCSD(T) (2 atoms): 3,546 s on 32 vCPUs (AMD EPYC).", "a search of the pair's configurations, in all-electron Hartree–Fock in PySCF (2 atoms): 1,778 s on 16 vCPUs (AMD EPYC).", "all-electron runs of a free atom in PySCF, from each high-spin filling of its s and d orbitals: r²SCAN, LDA, PBE0, ωB97M-V, Hartree–Fock, MP2 and CCSD(T) (1 atoms): 294 s on 16 vCPUs (AMD EPYC).", "all-electron r²SCAN single points without spin in PySCF, of the pair and its atoms (2 atoms): 99 s on 16 vCPUs (AMD EPYC)."]}